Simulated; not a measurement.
{"material": "amorphous SiO₂/largely crystalline HfO₂ with an oxide layer of In, at 10.9×10¹⁴ cations/cm²", "family": "thinner and thicker dipole layers between amorphous silica and largely crystalline hafnia", "design": {"dopant": "In", "codopant": null, "share": 50, "cations": 12}, "added_cations_1e14_per_cm2": {"In": 10.88}, "method": "Learned potentials made this structure. NEP89 quenched the two films, and PET-MAD relaxed them, and then, with every mass set to 25 u, melted the middle of the stack at 5000 K, held it at 3200 K for 4.5 ps, cooled it to 1400 K in 9 ps and then to 100 K, and relaxed it. r²SCAN at 500 eV (PAW, Γ point, dipole correction) then relaxed it for up to 12 steps, towards 0.12 eV/Å. Atoms tagged 0 stayed where the potentials put them, and those tagged 2 moved as one body. The undoped stacks' and crystalline oxides' values were calculated beforehand in the DFT code, with the same PAW files. A threshold shift is the vacuum step of a blank, which is the same stack with a layer of HfO₂, less this stack's. The blank's layer has as many cations as this one. What HSE06 adds to the blank is taken from a blank with eight. No cell was tested for whether bonds still join the silica to the hafnia.", "check_against_measurements": "At this dose the method failed its check. With La, Al and Y, mean shifts from the blank were 0.37 V off, where predicting no shift gives 0.29, though the three came out in the measured order. From the stack with no layer, which wasn't the check's zero, they were 0.20 V off. The measured values were interpolated or scaled from other doses, and the other elements and quantities are unchecked at this one. No measured shift was compared for In.", "limits": "There is no silicon channel, gate metal or fixed charge, and the layer was put at the interface by hand. The potentials have no explicit long-range electrostatics. PET-MAD's energies favour large dipoles more than r²SCAN's do, so it probably exaggerates differences between layers. The slab's free faces can set its gap. The melt's height is fixed by an assumed volume for each oxide, which the added thickness mostly repeats.", "note": "This is one small glass. Its step scatters from glass to glass by 0.6 to 1.2 V, depending on the layer, so only the mean of many is a prediction. A state's shares are as the DFT code divides it among the atoms, and another division would give other shares.", "zero_of_the_shifts": "The blank only adds HfO₂ to HfO₂, which should shift nothing, yet its vacuum step lies 0.41 ± 0.05 V from that of the stack with no layer, for an unknown cause. So the zero of these shifts is unsure by about that much, and those from the blank were mostly more negative than the measured ones. This layer's mean shift is negative from the blank and positive from the stack with no layer, so the calculation doesn't show which way it moves a threshold.", "threshold_shift_of_all_cells_V": {"mean": -0.212, "standard_error": 0.07, "cells": 126, "mean_from_the_stack_with_no_layer": 0.197}, "r2SCAN": {"vacuum_step_hafnia_less_silica_eV": -0.93, "slab_gap_eV": 2.972, "highest_filled_state_shares": {"O": 0.95, "Si": 0.01, "Hf": 0.03, "In": 0.02}, "lowest_empty_state_shares": {"O": 0.57, "Si": 0.03, "Hf": 0.03, "In": 0.36}, "threshold_shift_V": -0.634, "largest_force_left_eV_per_angstrom": 0.118, "dopants": {"In": {"effective_coordination_number": 5.03, "oxygen_bond_angstrom": 2.138, "share_of_its_oxygens_on_Si": 0.28, "share_of_its_oxygens_on_Hf": 0.69}}, "Si_O_Si_bridges": 43, "oxygens_on_one_Si": 10, "O_O_bonds": 0}, "structure_from_the_learned_potentials": {"cell_angstrom": [10.5, 10.5, 30.0], "elements": "O O O O O O Si O O O O O Si Si O O Si O O Si O O Si Si O O O Si O Si Si O O O O O Si O O O Si O O Si Si Si O Si Si Si Si Si O O Si Si O O O O O Si O O Si O O O O O O O Hf O Hf Hf O Hf Hf Hf O Hf O O O O O O O Hf Hf O Hf Hf O O O O Hf O O O Hf O O O O Hf O O O O O Hf O O O Hf Hf Hf O Hf O O O Hf Hf O O O O O O O O O O Hf Hf O O O Hf O O O O In In In In O O O In O In In O In O O O O In In O O In O O In O O", "tags": "110111010000111101000011111101010110011010100010111110011111100110000001211121212222122121212111212211212112111221112111122221221122122221211122111111111111111111111111111111", "positions_angstrom": [[9.95, 3.499, 10.804], [2.699, 1.912, 12.913], [5.738, 10.232, 6.16], [3.511, 8.042, 12.351], [0.577, 1.235, 14.474], [4.342, 1.334, 10.722], [6.43, 6.566, 7.388], [10.266, 6.031, 11.322], [1.25, 0.537, 7.273], [0.655, 1.933, 5.153], [3.642, 8.702, 6.598], [6.142, 5.999, 8.91], [3.339, 4.808, 11.731], [5.094, 6.763, 9.875], [10.074, 1.248, 8.907], [5.299, 1.352, 13.195], [0.728, 7.141, 7.789], [2.208, 1.738, 9.358], [9.621, 7.134, 5.243], [8.644, 1.46, 8.128], [10.139, 5.967, 7.547], [3.02, 0.403, 5.48], [3.877, 6.956, 13.528], [8.322, 0.134, 12.59], [7.889, 7.166, 12.413], [7.697, 0.729, 13.994], [8.978, 8.11, 10.324], [0.359, 4.538, 11.654], [0.461, 9.756, 5.048], [2.352, 9.085, 11.836], [0.999, 1.764, 8.31], [4.294, 5.774, 10.853], [2.16, 6.698, 7.137], [0.904, 7.356, 9.353], [7.436, 3.763, 11.635], [4.944, 6.432, 6.674], [1.363, 0.512, 5.657], [7.947, 2.414, 9.309], [7.341, 9.699, 11.712], [7.773, 0.113, 7.902], [3.397, 0.63, 9.588], [8.379, 9.39, 5.731], [3.588, 9.685, 18.044], [7.14, 9.61, 6.788], [4.124, 10.233, 6.538], [3.674, 7.267, 7.309], [4.356, 3.604, 12.074], [10.28, 2.947, 6.138], [10.466, 7.477, 10.652], [7.57, 8.185, 11.195], [2.067, 0.857, 14.019], [8.472, 2.79, 10.848], [0.289, 4.36, 13.243], [0.056, 8.493, 7.194], [9.87, 8.713, 5.741], [4.178, 1.989, 12.228], [8.728, 1.388, 11.678], [0.906, 8.357, 11.636], [1.914, 4.432, 11.084], [6.425, 2.558, 15.284], [6.936, 1.7, 19.124], [9.252, 5.818, 6.191], [8.962, 2.128, 6.676], [6.103, 7.795, 10.614], [6.167, 1.132, 14.577], [9.746, 4.379, 5.547], [3.961, 7.389, 8.904], [6.796, 8.162, 7.452], [7.65, 5.815, 6.596], [4.055, 0.388, 8.031], [0.745, 3.134, 7.453], [2.809, 9.82, 10.422], [5.2, 6.641, 23.422], [8.695, 1.967, 21.306], [1.689, 10.43, 18.488], [3.117, 2.741, 17.18], [5.199, 2.757, 24.895], [3.495, 8.086, 20.783], [3.45, 4.053, 24.525], [0.097, 2.734, 20.879], [1.7, 2.758, 24.898], [6.951, 9.304, 24.523], [10.45, 0.274, 23.137], [6.95, 2.803, 22.941], [5.106, 9.311, 20.56], [5.202, 8.009, 24.893], [5.2, 10.449, 24.947], [4.986, 3.866, 20.645], [3.448, 2.802, 22.941], [0.259, 7.725, 17.184], [3.45, 9.303, 24.523], [6.999, 6.977, 19.217], [6.948, 4.053, 24.525], [1.71, 5.502, 19.568], [5.144, 1.507, 21.303], [5.314, 4.89, 17.643], [3.45, 0.275, 23.134], [0.097, 6.834, 19.261], [8.698, 6.639, 23.423], [10.453, 8.054, 22.937], [3.103, 0.767, 15.27], [10.292, 9.248, 18.732], [10.45, 9.301, 24.524], [7.454, 4.481, 20.2], [3.451, 5.526, 23.136], [1.737, 6.839, 21.246], [8.333, 4.016, 17.636], [1.7, 6.639, 23.421], [1.778, 4.085, 21.034], [0.134, 6.722, 15.236], [5.198, 7.671, 16.795], [8.7, 8.008, 24.894], [8.7, 10.45, 24.952], [6.779, 2.725, 20.87], [1.372, 9.293, 16.753], [8.893, 8.748, 15.967], [10.451, 2.801, 22.943], [6.928, 8.342, 20.732], [10.439, 8.309, 20.696], [3.328, 2.712, 20.761], [1.852, 9.25, 20.314], [5.201, 1.39, 23.423], [3.451, 8.052, 22.939], [1.7, 5.199, 24.948], [5.2, 5.199, 24.95], [8.756, 5.692, 19.324], [1.7, 1.389, 23.425], [8.701, 2.758, 24.898], [4.843, 1.88, 17.473], [10.332, 4.264, 19.42], [8.696, 5.199, 24.951], [6.948, 5.525, 23.136], [1.831, 6.431, 17.449], [6.954, 8.054, 22.938], [1.7, 8.008, 24.892], [6.952, 0.277, 23.135], [1.701, 10.449, 24.951], [3.849, 6.16, 16.987], [10.449, 4.053, 24.527], [3.144, 1.349, 19.308], [5.279, 6.906, 21.33], [8.81, 6.844, 21.146], [8.702, 1.391, 23.426], [10.448, 5.526, 23.137], [2.814, 3.976, 18.714], [2.909, 5.634, 13.121], [5.356, 6.392, 13.474], [1.477, 5.018, 14.776], [9.063, 5.086, 15.979], [6.562, 2.994, 17.287], [5.492, 5.544, 19.67], [7.896, 5.89, 14.612], [3.166, 4.446, 15.923], [1.493, 1.633, 17.29], [5.108, 0.352, 19.022], [8.829, 6.659, 17.454], [6.944, 5.278, 12.871], [10.154, 2.682, 17.614], [3.373, 7.373, 15.034], [9.084, 7.65, 14.093], [8.873, 1.128, 17.014], [0.278, 4.039, 16.206], [10.447, 1.396, 19.339], [2.12, 9.977, 13.147], [3.928, 9.437, 15.986], [9.548, 0.187, 15.302], [3.59, 6.62, 19.27], [6.957, 9.528, 18.716], [8.651, 0.258, 19.023], [8.685, 9.426, 20.816], [9.427, 9.629, 13.295], [7.168, 8.09, 17.192], [5.759, 10.322, 15.439], [1.639, 1.565, 21.394]]}, "structure_after_r2SCAN": {"cell_angstrom": [10.5, 10.5, 30.0], "elements": "O O O O O O Si O O O O O Si Si O O Si O O Si O O Si Si O O O Si O Si Si O O O O O Si O O O Si O O Si Si Si O Si Si Si Si Si O O Si Si O O O O O Si O O Si O O O O O O O Hf O Hf Hf O Hf Hf Hf O Hf O O O O O O O Hf Hf O Hf Hf O O O O Hf O O O Hf O O O O Hf O O O O O Hf O O O Hf Hf Hf O Hf O O O Hf Hf O O O O O O O O O O Hf Hf O O O Hf O O O O In In In In O O O In O In In O In O O O O In In O O In O O In O O", "tags": "110111010000111101000011111101010110011010100010111110011111100110000001211121212222122121212111212211212112111221112111122221221122122221211122111111111111111111111111111111", "positions_angstrom": [[9.966, 3.691, 10.591], [2.723, 1.954, 12.593], [5.738, 10.232, 6.16], [3.566, 8.108, 12.173], [0.595, 1.354, 14.15], [4.453, 1.483, 10.53], [6.43, 6.566, 7.388], [10.338, 6.186, 11.375], [1.25, 0.537, 7.273], [0.655, 1.933, 5.153], [3.642, 8.702, 6.598], [6.142, 5.999, 8.91], [3.371, 4.914, 11.608], [5.154, 6.874, 9.835], [10.077, 1.236, 8.9], [5.329, 1.408, 12.982], [0.728, 7.141, 7.789], [2.218, 1.792, 9.333], [9.621, 7.134, 5.243], [8.644, 1.46, 8.128], [10.139, 5.967, 7.547], [3.02, 0.403, 5.48], [3.866, 7.05, 13.378], [8.434, 0.262, 12.47], [7.775, 7.262, 12.202], [7.738, 0.827, 13.82], [9.045, 8.206, 10.219], [0.411, 4.643, 11.5], [0.461, 9.756, 5.048], [2.413, 9.19, 11.773], [0.999, 1.764, 8.31], [4.454, 5.88, 10.879], [2.16, 6.698, 7.137], [0.956, 7.369, 9.34], [7.463, 3.832, 11.522], [4.944, 6.432, 6.674], [1.363, 0.512, 5.657], [7.956, 2.458, 9.248], [7.454, 9.865, 11.531], [7.773, 0.113, 7.902], [3.434, 0.718, 9.531], [8.379, 9.39, 5.731], [3.409, 9.702, 17.615], [7.14, 9.61, 6.788], [4.124, 10.233, 6.538], [3.674, 7.267, 7.309], [4.389, 3.712, 11.976], [10.28, 2.947, 6.138], [10.519, 7.598, 10.619], [7.601, 8.347, 11.021], [2.108, 1.023, 13.797], [8.531, 2.894, 10.749], [0.394, 4.292, 13.053], [0.056, 8.493, 7.194], [9.87, 8.713, 5.741], [4.243, 2.088, 12.033], [8.891, 1.528, 11.588], [0.942, 8.541, 11.556], [1.969, 4.596, 10.882], [6.403, 2.674, 15.022], [6.895, 1.733, 18.771], [9.252, 5.818, 6.191], [8.962, 2.128, 6.676], [6.135, 8.031, 10.386], [6.228, 1.22, 14.345], [9.746, 4.379, 5.547], [3.961, 7.389, 8.904], [6.796, 8.162, 7.452], [7.65, 5.815, 6.596], [4.055, 0.388, 8.031], [0.745, 3.134, 7.453], [2.871, 9.943, 10.397], [5.125, 6.611, 23.069], [8.62, 1.922, 20.951], [1.562, 10.456, 18.178], [3.045, 2.706, 16.763], [5.124, 2.727, 24.542], [3.391, 8.062, 20.454], [3.374, 4.023, 24.172], [0.029, 2.703, 20.55], [1.625, 2.727, 24.545], [6.876, 9.274, 24.17], [10.375, 0.244, 22.784], [6.874, 2.773, 22.588], [4.989, 9.286, 20.198], [5.127, 7.979, 24.54], [5.124, 10.419, 24.594], [4.913, 3.854, 20.308], [3.373, 2.772, 22.587], [0.137, 7.719, 16.882], [3.375, 9.273, 24.17], [6.956, 6.993, 18.884], [6.872, 4.023, 24.172], [1.637, 5.449, 19.236], [5.078, 1.485, 20.929], [5.284, 4.952, 17.331], [3.375, 0.245, 22.78], [0.04, 6.801, 18.921], [8.623, 6.609, 23.07], [10.378, 8.024, 22.584], [3.117, 1.086, 15.082], [10.216, 9.219, 18.443], [10.375, 9.271, 24.171], [7.37, 4.487, 19.879], [3.376, 5.496, 22.783], [1.665, 6.807, 20.905], [8.272, 4.024, 17.337], [1.624, 6.609, 23.068], [1.707, 4.075, 20.718], [0.068, 6.763, 14.933], [5.153, 7.744, 16.51], [8.625, 7.978, 24.541], [8.624, 10.42, 24.599], [6.708, 2.719, 20.525], [1.019, 9.456, 16.316], [8.807, 8.734, 15.722], [10.376, 2.771, 22.59], [6.836, 8.347, 20.397], [10.363, 8.269, 20.373], [3.252, 2.703, 20.391], [1.777, 9.225, 19.978], [5.126, 1.36, 23.07], [3.376, 8.022, 22.585], [1.624, 5.169, 24.595], [5.124, 5.169, 24.597], [8.691, 5.676, 18.993], [1.625, 1.359, 23.072], [8.626, 2.728, 24.545], [4.768, 1.912, 17.206], [10.253, 4.235, 19.111], [8.621, 5.169, 24.598], [6.873, 5.495, 22.782], [1.777, 6.494, 17.075], [6.878, 8.024, 22.584], [1.624, 7.978, 24.539], [6.877, 0.247, 22.782], [1.626, 10.418, 24.598], [3.816, 6.23, 16.706], [10.374, 4.023, 24.174], [3.052, 1.287, 18.985], [5.201, 6.896, 20.984], [8.758, 6.807, 20.812], [8.627, 1.36, 23.073], [10.372, 5.495, 22.784], [2.733, 3.92, 18.391], [2.911, 5.732, 12.976], [5.344, 6.501, 13.461], [1.434, 5.122, 14.599], [8.995, 5.043, 15.653], [6.459, 3.069, 17.027], [5.433, 5.548, 19.356], [7.856, 5.925, 14.339], [3.15, 4.494, 15.639], [1.387, 1.655, 16.995], [5.01, 0.343, 18.695], [8.783, 6.632, 17.133], [6.813, 5.344, 12.666], [10.065, 2.696, 17.33], [3.286, 7.529, 14.824], [9.002, 7.698, 13.85], [8.884, 1.09, 16.724], [0.247, 4.096, 15.994], [10.401, 1.355, 19.037], [2.314, 10.028, 13.149], [3.934, 9.543, 15.627], [9.873, 0.08, 15.204], [3.508, 6.597, 18.932], [6.854, 9.552, 18.427], [8.568, 0.266, 18.713], [8.602, 9.392, 20.49], [9.491, 9.694, 13.154], [7.117, 8.115, 16.892], [5.748, 10.409, 15.179], [1.574, 1.55, 21.046]]}, "run_times": ["melt and quench of 2 cells with the learned potential PET-MAD, 64 runs (174 atoms): 3,226 to 5,689 s each on 4 vCPUs (AMD EPYC, Intel Xeon).", "r²SCAN relaxation, 127 runs (174 atoms): 132 to 1,174 s each on 16 vCPUs (AMD EPYC, Intel Xeon).", "HSE06 single point, 4 runs (174 atoms): 539 to 1,012 s each on 16 vCPUs (AMD EPYC, Intel Xeon)."]}